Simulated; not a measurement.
{"step": "SiCl* → Cl* + Si*", "face": "HfSi(210)", "about": "Part of a network of reactions for the thermal atomic layer deposition of HfSi on itself. The slab was cut from the crystal at rev-vdW-DF2's lattice (a = 6.878, b = 3.778, c = 5.234 Å), and is 6.0 Å thick, with its lowest 42% of atoms held and Si outermost. In rev-vdW-DF2 it had the lowest surface energy of 39 endings of 9 low-index faces that aren't polar, each in its smallest cell, at chemical potentials midway between those of the film's equilibria with its two neighbouring solids. In rev-vdW-DF2's tests of this slab with Cl, CO and an adatom, a finer k-mesh than the energies' moved an energy of adsorption by up to 0.004 eV (0.2%), a wider cell (where the site was the same) by 0.009 eV (0.5%), and more held layers by 0.07 eV (4.1%), where the percentages are of those energies' mean size.", "method": "Plane-wave PAW DFT in our DFT code. rev-vdW-DF2 made the structures and vibrations, from starts that learned potentials proposed, and r²SCAN+rVV10, optB88-vdW and RPBE are single points on those structures. optB88-vdW is close kin to rev-vdW-DF2, so their agreement shows little, and RPBE has no dispersion, so it binds large fragments too weakly. A star marks what is adsorbed. Each fragment is alone in its cell on a clean face, where a film that grows is crowded and rough. Energies are electronic, with no zero-point energy unless they say so. The slab is Hf24Si24, with its lowest 20 atoms held, in a cell of 1.07 nm² by 22.5 Å, with a dipole correction. Its k-mesh is 2×2 shifted for structures and 3×3 for energies, which are extrapolated from a Gaussian smearing of 0.2 eV. Each energy had a search for lower electronic states. rev-vdW-DF2's also tested for a magnet, and the other methods have spin only where it found one. Wavenumbers are with the slab held still, so by the reduced mass the stretch of a bond to one of its atoms is too low, by up to about half where that atom is much the lighter. Reactants and products are each at their lowest found, and apart, from runs that aren't among those timed here. Atoms count as bonded within 1.22 times the sum of their covalent radii plus 0.1 Å, and hollows of different stacking aren't told apart.", "search": "The learned potential PET-MAD began 18 scans and 40 guesses with the bonds half made, and refined the lowest, which it also tried at 24 other places. Another learned potential climbed from 32 copies of the lowest tops. DFT tried 3 of the lowest paths, and a lower one may exist. Moves between sites and conformers are taken to be faster than the step. One calculator jumped between all these structures, which is the likely cause of any warning on its trajectory's energy.", "known_errors": ["Against 15 barriers of small molecules on Ru, Rh, Ir and NiAl, derived from measurements (three are those of functionals that match molecular beams, one of them RPBE), the mean absolute error was 0.41 eV (46% of the mean size) in rev-vdW-DF2, 0.50 (55%) in r²SCAN+rVV10, 0.35 (39%) in optB88-vdW and 0.16 (18%) in RPBE. On average rev-vdW-DF2 put the 7 from the gas 0.56 eV (77%) too low, the 5 splittings on the surface 0.29 eV (31%) too low and the 3 recombinations 0.28 eV (22%) too high. In rev-vdW-DF2, 29 differences between them of over 0.2 eV (0.87 on average) were 58% off, and 86% had the right sign. So rev-vdW-DF2 missed our pass mark (0.2 eV and 25%, with differences under 50% off and 85% right in sign). RPBE met it. Trends between faces are barely tested. No measured case had a halogen, a precursor or a large ligand, or was on Mo or a silicide.", "A random 162 steps were searched again on PET-MAD alone, about three times as hard and from another seed. In rev-vdW-DF2 its top was over 0.1 eV lower (about 14% of a typical barrier) in 24, and that much higher in 11. Only 10 of the lower ones were converged saddles that lead to the products, and those were at most 0.5 eV lower.", "As a test of the program alone, VASP made r²SCAN+rVV10 single points on the same structures for 1099 steps of smaller fragments without spin. Its barriers differed from our DFT code's by a mean 0.004 eV (0.6% of their mean size), and by at most 0.03."], "outcome": "The top is a saddle that was converged on DFT's forces, with a negative curvature along its mode. DFT relaxations from its two sides gave the structures before and after it. Those could stop at 0.05 eV/Å, so either may be a shelf and no true minimum.", "top_above_the_reactants_eV": {"rev-vdW-DF2": 0.15, "r²SCAN+rVV10": 0.17, "optB88-vdW": 0.18, "RPBE": 0.18, "range": "0.03 eV, 18% of their mean size (0.03 eV without RPBE)"}, "reaction_energy_eV": {"rev-vdW-DF2": -0.46, "r²SCAN+rVV10": -0.58, "optB88-vdW": -0.44, "RPBE": -0.55, "range": "0.14 eV, 28% of their mean size (0.14 eV without RPBE)", "signs": "agree"}, "rates": {"about": "By transition-state theory, at kT/h over the highest in free energy of the top and the two sides, with no tunnelling, diffusion or count of equivalent paths. Where two fragments meet, a constant is per site, and is to be multiplied by both coverages. The adsorbate's atoms vibrate harmonically on a rigid slab, with imaginary modes and those under 50 cm⁻¹ raised to that, which understates the entropy of what is loosely bound.", "°C": [200, 300, 400], "forward": {"rev-vdW-DF2_zero_point_change_to_the_top_eV": -0.02, "rev-vdW-DF2_prefactor_over_the_top_at_300_°C_per_s": "5.5e+12", "log10_rate_constant_per_s": {"rev-vdW-DF2": [11.3, 11.6, 11.8], "r²SCAN+rVV10": [11.1, 11.4, 11.6], "optB88-vdW": [11.0, 11.3, 11.6], "RPBE": [10.9, 11.3, 11.5], "range": [0.4, 0.3, 0.3], "range_without_RPBE": [0.3, 0.3, 0.2]}}, "backward": {"rev-vdW-DF2_zero_point_change_to_the_top_eV": -0.01, "rev-vdW-DF2_prefactor_over_the_top_at_300_°C_per_s": "2.0e+12", "log10_rate_constant_per_s": {"rev-vdW-DF2": [5.9, 7.1, 7.8], "r²SCAN+rVV10": [4.4, 5.8, 6.8], "optB88-vdW": [5.8, 6.9, 7.7], "RPBE": [4.5, 5.9, 6.9], "range": [1.5, 1.3, 1.0], "range_without_RPBE": [1.5, 1.3, 1.0]}}}, "in_rev-vdW-DF2": {"apart": {"SiCl*": "Si to 2 Hf and 1 Si; Cl to 1 Hf", "Cl*": "Cl to 1 Hf", "Si*": "Si to 3 Hf and 2 Si"}, "along_the_path": {"before": {"eV_against_the_top_on_the_structures_mesh": 0.0, "parting_Si1–Cl2_Å": 2.39, "bonded": "Si to 3 Hf and 1 Si; Cl to 1 Hf"}, "top": {"eV_against_the_top_on_the_structures_mesh": 0.0, "parting_Si1–Cl2_Å": 2.59, "bonded": "Si to 3 Hf and 1 Si; Cl to 1 Hf"}, "after": {"eV_against_the_top_on_the_structures_mesh": -0.21, "parting_Si1–Cl2_Å": 3.84, "bonded": "Si to 2 Hf and 2 Si; Cl to 1 Hf"}}, "at_the_top": {"bonds_to_the_slab_Å": {"Si1–Si(s)": [2.51], "Si1–Hf(s)": [2.62, 2.79, 3.26], "Cl2–Hf(s)": [2.51]}, "own_bonds_Å": {"Si1–Cl2": 2.59}, "bader_charge_e": -0.78, "bader_charges_e": {"Si1": -0.15, "Cl2": -0.64}, "work_function_eV": {"clean": 4.4, "with_it": 4.8}, "d_band_centre_of_the_bonded_atoms_when_clean_eV": 1.4, "largest_move_of_a_slab_atom_Å": 0.27, "wavenumbers_cm-1": "36i 81 97 181 242 274", "structure_Å": "Si1 0.00 0.00 1.21; Cl2 0.08 -2.40 2.17; Si(s) -0.92 -0.96 -0.92; Hf(s) 1.55 0.30 -0.88; Hf(s) -1.52 1.72 -0.38; Hf(s) 0.82 -2.83 -0.19"}}, "run_times": ["a search for a fragment's poses with the learned potential PET-MAD (50 atoms): 115 s on 16 vCPUs (AMD EPYC).", "a search for a step's saddles with the learned potential PET-MAD (50 atoms): 270 s on 16 vCPUs (Intel Xeon).", "rev-vdW-DF2 search for a saddle and its ends in our DFT code, with the learned potential PET-MAD choosing the steps (50 atoms): 802 s on 16 vCPUs (AMD EPYC).", "rev-vdW-DF2 relaxation of a slab in our DFT code (48 atoms): 69 s on 16 vCPUs (Intel Xeon).", "rev-vdW-DF2 single point on a slab in our DFT code, with a search for lower electronic states, 3 runs (48 to 50 atoms): 25 to 494 s each on 16 vCPUs (Intel Xeon).", "r²SCAN+rVV10 single point on a slab in our DFT code, with a search for lower electronic states, 2 runs (48 to 50 atoms): 90 to 125 s each on 16 vCPUs (AMD EPYC).", "optB88-vdW single point on a slab in our DFT code, with a search for lower electronic states, 2 runs (48 to 50 atoms): 50 to 149 s each on 16 vCPUs (AMD EPYC, Intel Xeon).", "RPBE single point on a slab in our DFT code, with a search for lower electronic states, 2 runs (48 to 50 atoms): 24 to 50 s each on 16 vCPUs (AMD EPYC, Intel Xeon).", "searches for saddles and their ends with a learned potential, and not DFT (50 atoms): 20 s on one shared H100.", "rev-vdW-DF2 force constants of an adsorbate by finite differences in our DFT code (50 atoms): 212 s on 16 vCPUs (Intel Xeon)."]}